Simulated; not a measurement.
{"formula": "VIrPt2", "space_group": "P4/mmm", "property": "magnetic ground state among collinear orders", "method": {"name": "r²SCAN", "program": "dft", "known_error": "On metals of V to Ni other than oxides and halides in our tests, it told rightly whether a magnet has a net moment or is an antiferromagnet in 82 of 96, made strong magnets' net moments 14% too large on average, and gave moments to 13 of 22 that have no magnetic order. Its competing phases and elements may have used any of our builds. Put on one zero, their energies agreed within 0.13 meV per atom in nine of ten, but about one magnetic run in fifty ended in another state."}, "notes": ["The moments are spins alone, and a site's is that within a sphere whose radius is about 0.4 of its atom's shortest bond.", "The values with spin–orbit coupling rest on a further run, with no atom moved and the spins started along c. All the others leave it out.", "The polarisation is averaged over about 0.1 eV.", "Moments that are too large can reverse the polarisation's sign, as they do in iron.", "In our tests r²SCAN made most magnetic metals' net moments too large, a few by over half. A weak moment can be several times too large, and even a large one may not be real."], "caution": "Some of these results are doubtful; see the notes after them.", "structure": {"cell": {"a": 3.83, "c": 3.933}, "sites": [["V", "1a", 0, 0, 0], ["Ir", "1c", 0.5, 0.5, 0], ["Pt", "2e", 0, 0.5, 0.5]], "relaxed_in": "r²SCAN", "starting_structure": "a calculated one from the Alexandria database"}, "values": {"magnetic_order": "ferromagnetic", "kind_of_order_is_decided_in_this_method": true, "net_moment_μB_per_formula_unit": 0.92, "magnetisation_T": 0.19, "site_moments_μB": {"V": 1.36, "Ir": -0.31, "Pt": -0.11}, "spin_polarisation_at_fermi_level_percent": 41, "with_spin_orbit": {"sizes_of_spin_moments_μB": {"V": 1.37, "Ir": 0.3}, "net_spin_moment_μB_per_formula_unit": 0.94}, "without_it_on_the_same_k_points": {"sizes_of_spin_moments_μB": {"V": 1.36, "Ir": 0.31}, "net_spin_moment_μB_per_formula_unit": 0.93}, "list_of_orders": [{"order": "parallel spins", "energy_meV_per_magnetic_atom": 0}, {"order": "spins opposed in none of the V–V pairs at 3.83 Å and half at 3.94 Å", "energy_meV_per_magnetic_atom": 25}, {"order": "spins opposed in all of the V–V pairs at 3.83 Å and all at 3.94 Å", "energy_meV_per_magnetic_atom": 28}, {"order": "spins opposed in none of the V–V pairs at 3.83 Å and all at 3.94 Å", "energy_meV_per_magnetic_atom": 31}]}, "ground_state": {"method": "r²SCAN", "program": "dft", "energy_above_hull_meV_per_atom": 60}, "notes_on_the_results": {"notes": ["By their coarse meshes of k-points, the list's energies can be several meV off.", "The opposed moments on Ir are too small to count in the order's name, and over 0.5 μB they would make it ferrimagnetic.", "This is the lowest state found from nine collinear starts. The list's distances and energies, per V, are from rougher runs with fewer k-points, on the structure relaxed from parallel spins. With the two compared states relaxed and with the full k-points, the best other state of short period (spins opposed in all of the pairs at 3.83 Å and all at 3.94 Å) lies 27 meV per V higher. An order that turns over less often, as with two layers up and two down, or unevenly, as with one spin in four, lies closer to parallel spins, at +25 meV per V in the rougher runs, but isn't counted as the best other state. The list leaves out further states, from +76 up."]}}